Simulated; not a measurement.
{"formula": "Zr4ZnC3", "space_group": "P6_3/mmc", "property": "Bader charges", "method": {"name": "r²SCAN, with Bader's analysis of the density", "program": "our DFT code", "known_error": "In our tests on over 100 crystals, our DFT code's and VASP's mean charges of an element differed by 0.01 e in the median, and by about 0.3 e at most, in perchlorates, where our DFT code's match a calculation with all the electrons."}, "notes": ["Sites are numbered by element in the order of the structure's list, and are given only where an element's atoms differ by 0.05 e or more.", "A Bader charge is not an oxidation state: in a salt it's usually smaller, and in an alloy it also counts how the atoms share the space.", "Our own script averages the atoms' charges, and gives any maximum of the density on a bond between two like atoms of a non-metal or metalloid to those atoms.", "Electrons between the atoms, as in an electride, count as an atom's unless the density has a maximum there."], "structure": {"cell": {"a": 3.34, "c": 25.065}, "sites": [["Zr", "4e", 0, 0, 0.158], ["Zr", "4f", "1/3", "2/3", 0.0525], ["Zn", "2c", "1/3", "2/3", 0.25], ["C", "2a", 0, 0, 0], ["C", "4f", "1/3", "2/3", 0.6112]], "relaxed_in": "r²SCAN", "starting_structure": "a calculated one from the Open Quantum Materials Database"}, "values": {"mean_charges_e": {"Zr": 1.82, "Zn": -1.05, "C": -2.08}, "charges_of_unlike_sites_e": {"Zr1": 1.7, "Zr2": 1.95}, "mean_basin_volumes_Å3": {"Zr": 13.0, "Zn": 25.1, "C": 14.7}}, "ground_state": {"method": "r²SCAN", "program": "our DFT code", "energy_above_hull_meV_per_atom": 51, "magnetic_order": "none"}, "run_times": {"this_property": ["Our DFT code, r²SCAN single point with Bader charges (16 atoms, 450 k-points): 32 s on 4 vCPUs (AMD EPYC)."]}}